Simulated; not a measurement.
{"molecule": "AlMe3(PH3)", "what": "The cross section and rate for the ionisation of trimethyl(phosphine)aluminium by electrons, with its polarisability, in the gas", "formula": "C3H12AlP", "ligands": {"Me": "methyl", "PH3": "phosphine"}, "about": "Each species is calculated as one molecule in vacuum, in its lowest form found. Molecules are chosen to fill series, and some have never been made.", "series": ["The ions of MMe3(PH3), in the gas", "The ions of Al(PH3)X3, in the gas", "The ions of AlMe3L (L neutral), in the gas", "The ions of AlMeₙ(PH3), in the gas"], "method": {"structure": "The lowest form found of the neutral, a singlet, from starts that the learned potential OrbMol-v2 proposed. It was relaxed in ωB97X-D3(BJ), in PySCF.", "cross_section": "The binary-encounter-Bethe (BEB) model of Kim and Rudd (Phys. Rev. A 50, 3954), a formula with no fitted constant, on the binding and kinetic energies of Hartree–Fock orbitals from PySCF 2.15.1. Those are in def2-TZVP. The level with the largest share (98%) of the orbital that ωB97X-D3(BJ)'s ion lacks is moved to ωB97M-V's vertical ionisation energy, as is any that lies above that, and the others keep Hartree–Fock's energies, which are often too deep. The rates depend strongly on those levels, so they're rougher than the peak. It's the total over all the ions that a collision gives, but leaves out excitation followed by autoionisation. Orbitals of like energies are listed together. Atoms beyond Ne have that basis uncontracted, and SBKJC core potentials, after Huo and Kim (Chem. Phys. Lett. 319, 576). Ionisation from those cores is left out.", "on_G₀W₀'s_levels": "The same sum, on ωB97X-D3(BJ)'s orbitals in that basis, with their binding energies from PySCF's G₀W₀ (density-fitted, by analytic continuation), and with no level moved. Each estimates a band of the photoelectron spectrum, without spin–orbit coupling, though beyond about 20 eV a real band often breaks up into satellites. Levels that DFT puts deeper than 40 eV only keep DFT's energies, and are marked so. A level's make-up is Löwdin's, in the free atoms' orbitals.", "dipole_and_polarisability": "ωB97M-V without its VV10 term, in PySCF, with all electrons in x2c-TZVPPall and diffuse functions. The polarisability is the electronic part alone, from the dipole in small static fields."}, "checks_against_measurements": ["On 13 measured peak cross sections of main-group molecules (etchants, CO2 and halides of Si, Ga, Ge and Sn), BEB on Hartree–Fock's levels is off by a mean of 1.54 Å² (20.6%), and it misses the limits that were set beforehand (20% in values, 50% in their differences, and 85% of those with the right sign). Its mean signed error is -9.8%, and its largest is 3.71 Å². Its differences between related molecules are 38% off, and 10 of the 11 that are clearly not zero have the right sign. On those 13, BEB on G₀W₀'s levels is off by 22.7%, and misses the limits too. On 7 more (alcohols, oxides of nitrogen and C2H2), which are too few to judge, the two are off by 12.5% and 20.6%, or 16.1% and 19.5% with a rough value for SiMe4.", "The rates, and the cross sections away from the peak, aren't checked.", "On 240 measured photoelectron bands up to 20 eV, of 50 small closed-shell molecules with no metal (matched in order), G₀W₀ is off by a mean of 0.24 eV (1.6%) and at most 1.0 eV, which passes the limit of 3% that was set beforehand. On 58 measured first bands of closed shells, many with heavy atoms, G₀W₀ is off by a mean of 0.15 eV (1.3%) and at most 0.5 eV, which passes the limit of 3% that was set beforehand. Radicals' aren't checked.", "On 16 measured polarisabilities (of hydrides, halides, three metallocenes and OsO4), ωB97M-V is off by a mean of 0.31 Å³ (3.6%), which passes the limit of 6% that was set beforehand, as do its trends. It had no case like this one, so this counts as unchecked."], "vertical_ionisation_energy_eV": {"ωB97M-V": 9.17, "PBE0-D3(BJ)": 8.86, "r²SCAN-D4": 8.68, "B2GP-PLYP-D3(BJ)": 9.13, "CCSD(T)": 9.28}, "Hartree–Fock_orbitals_[binding_eV,kinetic_eV,electrons]": [[10.1, 27.3, 4, "moved to the ionisation energy"], [11.1, 20.6, 2], [13.7, 25.2, 6], [14.0, 21.6, 2], [14.1, 23.9, 4], [14.6, 17.2, 2], [15.7, 16.7, 4], [24.0, 32.3, 4], [24.3, 23.8, 2], [24.8, 16.4, 2], [303.8, 435.9, 6]], "BEB_cross_section_Å²": {"10 eV": 0.294, "12 eV": 1.13, "15 eV": 2.94, "20 eV": 7.31, "30 eV": 12.9, "50 eV": 17.0, "70 eV": 17.5, "100 eV": 16.5, "200 eV": 12.5, "500 eV": 7.1, "1000 eV": 4.24}, "its_peak": {"eV": 66, "Å²": 17.5}, "BEB_rate_coefficient_for_Maxwellian_electrons_m³_per_s": {"kT = 2 eV": {"value": 5.8e-16, "with_the_methods'_highest_and_lowest_ionisation_energies": [5.5e-16, 7.6e-16]}, "kT = 3 eV": {"value": 4.3e-15, "with_the_methods'_highest_and_lowest_ionisation_energies": [4.2e-15, 5.1e-15]}, "kT = 5 eV": {"value": 2.7e-14, "with_the_methods'_highest_and_lowest_ionisation_energies": [2.6e-14, 2.9e-14]}, "kT = 10 eV": {"value": 1.3e-13, "with_the_methods'_highest_and_lowest_ionisation_energies": [1.3e-13, 1.4e-13]}}, "on_G₀W₀'s_levels": {"G₀W₀_levels_[binding_eV,kinetic_eV,electrons,make-up]": [[9.5, 27.9, 4, "76% C 2p"], [10.7, 21.1, 2, "36% P 3p, 34% C 2p"], [13.0, 25.8, 6, "58% C 2p, 39% H 1s"], [13.3, 23.7, 6, "58% C 2p, 34% H 1s"], [13.7, 16.2, 2, "34% C 2p, 32% P 3p"], [15.0, 16.7, 4, "50% H 1s, 46% P 3p"], [21.2, 32.2, 6, "50% C 2s, 39% H 1s"], [22.2, 10.6, 2, "54% P 3s, 36% H 1s"], [278.0, 435.5, 6, "99% C 1s", "DFT's"]], "BEB_cross_section_Å²": {"10 eV": 0.172, "12 eV": 1.03, "15 eV": 3.29, "20 eV": 8.01, "30 eV": 14.2, "50 eV": 18.3, "70 eV": 18.7, "100 eV": 17.6, "200 eV": 13.3, "500 eV": 7.5, "1000 eV": 4.47}, "its_peak": {"eV": 64, "Å²": 18.8}, "BEB_rate_coefficient_for_Maxwellian_electrons_m³_per_s": {"kT = 2 eV": 5.7e-16, "kT = 3 eV": 4.5e-15, "kT = 5 eV": 2.9e-14, "kT = 10 eV": 1.4e-13}, "agreement": "Its first level, at 9.46 eV, is 3% above ωB97M-V's vertical ionisation energy. Its peak is 7% above that on Hartree–Fock's levels, and its rate at kT = 3 eV is 5% above theirs."}, "in_ωB97M-V": {"dipole_moment_D": 3.5, "mean_polarisability_Å³": 14.4}, "atoms_in_ωB97X-D3(BJ)_Å": "Al 0.000 0.000 0.000; C 1.303 -1.136 -0.951; H 1.443 -2.092 -0.415; H 0.979 -1.398 -1.974; H 2.303 -0.673 -1.026; C -1.917 -0.433 -0.174; H -2.575 0.393 0.149; H -2.174 -1.301 0.460; H -2.205 -0.705 -1.205; C 0.598 0.947 1.625; H 1.605 1.387 1.519; H -0.089 1.757 1.928; H 0.651 0.248 2.479; P 0.051 1.997 -1.596; H -0.320 1.809 -2.944; H -0.758 3.117 -1.313; H 1.271 2.670 -1.808", "run_times": ["ωB97X-D3(BJ) relaxations of a neutral species, with its vibrations, and its single points in four functionals and with spin–orbit coupling, and its ions at that structure, its Hartree–Fock orbitals and its dipole in small fields, in PySCF (17 atoms): 379 s on 8 vCPUs (Intel Xeon).", "ωB97X-D3(BJ) single points of a neutral and its cation, with the neutral's Hartree–Fock orbitals and G0W0 levels, in PySCF (17 atoms): 108 s on 4 vCPUs (Intel Xeon)."]}